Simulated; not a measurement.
{"formula": "Ag3SbI2F6", "space_group": "C2/m", "property": "Mössbauer parameters", "of": {"nucleus": "121Sb"}, "method": {"name": "r²SCAN", "program": "dft", "known_error": "In our tests its isomer shifts missed 16 measured ones by 0.5 mm/s on average, and its quadrupole couplings missed 83 measured ones of various elements, three of them Sb's, by 10% in the median."}, "notes": ["The parameters are for atoms at rest. Velocities are for the γ ray of 37.13 keV. The coupling is eQVzz, for the ground level's tabulated quadrupole moment Q of −543 mb (Stone, IAEA, INDC(NDS)-0833, 2021).", "The isomer shift is against InSb, from the density at the nucleus by a straight line that is fitted to the measured shifts of 16 sites. In our tests that line put InSb itself at +0.47 mm/s, and not at zero. How well it ranks similar crystals hasn't been tested.", "Spin–orbit coupling is left out, which can move the gradients at and beside Sb and I. In our tests it moved some heavy elements' by next to nothing, and Bi's in Bi₂Se₃ by over half.", "The remaining notes are on the crystal's structure and ground state.", "r²SCAN puts Cu's and Ag's filled d levels too high, so such a compound's gap is typically 1 to 2 eV too narrow, and can close."], "structure": {"cell": {"a": 14.127, "b": 7.337, "c": 4.874, "beta": 92.77}, "sites": [["Ag", "2a", 0, 0, 0], ["Ag", "4f", 0.25, 0.25, 0.5], ["Sb", "2d", 0, 0.5, 0.5], ["I", "4i", 0.1893, 0, 0.1224], ["F", "4i", 0.3896, 0, 0.7076], ["F", "8j", 0.0561, 0.315, 0.7271]], "relaxed_in": "r²SCAN", "starting_structure": "a calculated one from the Alexandria database"}, "values": {"sites": {"Sb": {"isomer_shift_mm_per_s": 9.64, "quadrupole_coupling_mm_per_s": -0.77, "Vzz_1e21_V_per_m2": 1.76, "asymmetry": 0.08, "Vzz_axis": "along c"}}}, "ground_state": {"method": "r²SCAN", "program": "dft", "energy_above_hull_meV_per_atom": 0, "magnetic_order": "none"}, "notes_on_the_results": {"notes": ["By Löwdin's projections, Sb's valence shell holds 0.89 s and 1.47 p electrons, of which the p orbital along the axis of Vzz holds 0.48 electrons, and the two across it 0.49 each on average. These counts move charge from anions to cations, so they compare only between sites with like neighbours, and to about 0.03 electron. In our tests an imbalance of under 0.2 electron followed the gradient poorly. In a few test crystals an s electron was worth about −19 mm/s of shift, and a p electron +1."]}, "run_times": {"this_property": ["r²SCAN single point with electric field gradients (12 atoms, 150 k-points): 30 s on 4 vCPUs (Intel Xeon).", "r²SCAN single point (12 atoms, 150 k-points): 38 s on 4 vCPUs (Intel Xeon).", "Together these used 4.5 vCPU-minutes."]}}